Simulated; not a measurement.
{"formula": "Sr6Sc2Al4O15", "space_group": "C2", "property": "point defect", "of": {"defect": "Li on Sr's site", "site": ["Sr", "4c", 0.1736, 0.5268, 0.4983]}, "method": {"name": "r²SCAN supercell at one k-point, searched from several starting structures in PBEsol, corrected for its size, and set against HSE06's band edges", "program": "VASP 6.6.1, with our DFT code for the band edges and the permittivity, and pydefect 0.10.1 for the correction", "known_error": "Twenty-four acceptors' levels were 0.26 eV from measured ones on average, and mostly too deep, and localised holes were up to 0.8 eV too deep; formation energies were 0.5 eV off for Schottky and Frenkel pairs, nearly all in halides, and a like calculation of neutral oxygen vacancies was 0.8 eV off."}, "notes": ["This Li has no valence electron left to give once the defect's charge is −1, so at +1 the further holes are on the host's atoms. Only the nearest neighbours are listed, so longer bonds may be left out. HSE06 often makes so wide a gap too narrow, by a few tenths of an eV or, in the widest, by over 2 eV, so levels may lie further from one edge or both than is given, and one just inside the true gap may be missed. The edges' error also passes into the formation energies of charged states, and of those with a shallow or localised carrier.", "The remaining notes are on the crystal's structure and ground state.", "The gap in r²SCAN is typically 20 to 30% too narrow, by our tests."], "caution": "Some of these results are doubtful; see the notes after them.", "structure": {"cell": {"a": 17.215, "b": 5.626, "c": 7.559, "beta": 91.33}, "sites": [["Sr", "2a", 0, 0, 0], ["Sr", "2b", 0, 0.9401, 0.5], ["Sr", "4c", 0.1621, 0.5464, 0.9722], ["Sr", "4c", 0.1736, 0.5268, 0.4983], ["Sc", "4c", 0.1583, 0.0263, 0.2489], ["Al", "4c", 0.0153, 0.5007, 0.2283], ["Al", "4c", 0.1923, 0.0352, 0.7552], ["O", "2a", 0, 0.4846, 0], ["O", "4c", 0.0549, 0.2225, 0.2779], ["O", "4c", 0.0707, 0.6064, 0.6894], ["O", "4c", 0.0874, 0.7222, 0.2537], ["O", "4c", 0.1401, 0.03, 0.9535], ["O", "4c", 0.1616, 0.0296, 0.5303], ["O", "4c", 0.2383, 0.3012, 0.2278], ["O", "4c", 0.2472, 0.3006, 0.7664]], "relaxed_in": "r²SCAN", "starting_structure": "a guess, made by putting other elements into another crystal's structure, and relaxing or resizing it with learned potentials"}, "values": {"host_band_gap_eV": 5.78, "stable_charges": [1, 0, -1], "transition_levels": [{"charges": "+1/0", "above_valence_band_eV": null, "below_conduction_band_eV": null}, {"charges": "0/-1", "above_valence_band_eV": 1.32, "below_conduction_band_eV": 4.45, "kind": "hole localised at the defect"}], "formation_energy_with_fermi_level_at_valence_band_top_eV": {"+1": 1.76, "0": 2.1, "-1": 3.42}, "formation_energy_with_fermi_level_in_mid_gap_eV": 0.54, "growth_for_these_energies": {"favours_the_defect": "most", "chemical_potentials_from_elements_at_0_K_eV": {"Li": -2.59, "Sr": -4.9}, "in_equilibrium_with": ["O₂ gas at 1000 K and 1 bar", "solid Sr₂ScAlO₅ (structure by analogy)", "solid LiAlO₂ from the Materials Project"]}, "unpaired_electrons": {"+1": 0, "0": 1, "-1": 0}, "capture_of_a_carrier": {"charge_before": 0, "captures": "electron", "zero_phonon_line_eV": 4.45, "relaxation_energy_eV": 1.24, "mean_phonon_energy_meV": 62, "huang_rhys_factor": 19.8, "classical_barrier_to_nonradiative_capture_eV": 2.08, "emission_peak_if_radiative_eV": 3.21, "emission_width_at_300_K_eV": 0.72}}, "ground_state": {"method": "r²SCAN", "program": "our DFT code", "energy_above_hull_meV_per_atom": 0, "magnetic_order": "none"}, "notes_on_the_results": {"notes": ["Charges from +1 to −1 were calculated, in a supercell of 108 atoms whose images lie 11.7 Å apart. There, at one mean-value k-point, away from Γ, VASP relaxed twelve defect structures with PBEsol, and then, with r²SCAN, the best at each charge that the defect held. A relaxation stops, often at its first step in the second functional, once it is predicted to gain under 4 meV more in the first or 8 meV in the second, and that gain is counted. One that runs out of steps may have up to 50 meV left. The size correction (after Kumagai and Oba) uses a static permittivity of 13.2 to 18.2 by axis. Of three sites it is on the one that is lowest at a charge of −1, by 0.31 and 0.53 eV in PBEsol. Its other charges were started only there, and on another site its levels may differ. Of the four sites that Sr has, only three were calculated.", "Aligned by the mean electrostatic potential, HSE06's valence-band top lies 0.77 eV below r²SCAN's, and its conduction-band bottom 0.20 eV above r²SCAN's, whose gap is 4.81 eV with the supercell's settings. Unless it is said below, a deep level stays put while those edges move, so its depth changes by that edge's shift.", "The level (+1/0) isn't settled, since if the localised hole comes out too deep, it comes out too near the valence band. The crossing (+1/−1) doesn't depend on that, and lies 0.83 eV above the valence-band top. At the level (0/−1) the hole is localised on a single O (one with 1 Al, 1 Li and 2 Sr neighbours). Its energy is taken from the orbital that it empties, in the distorted cell with that orbital filled, since r²SCAN would spread it out, and moves with the valence-band top from r²SCAN to HSE06.", "At a charge of −1, it has 3 O at 1.84 to 2.13 Å, where Sr had 7 O at 2.35 to 2.85 Å (of which 4 O are now 3.38 to 3.67 Å away), and lies 0.9 Å off the site. At a charge of +1, it has 4 O at 2.01 to 2.57 Å, where Sr had 7 O at 2.35 to 2.85 Å (of which 4 O are now 2.96 to 3.62 Å away), and lies 1.0 Å off the site, and one O atom has moved 2.0 Å off its site, and two O have formed a bond of 1.53 Å. At a charge of 0 the defect has the localised hole. 85% of its orbital is on one O. The O's bond to Al, of 1.73 Å, lengthens by 0.07 Å, its bond to Li, of 1.84 Å, lengthens by 0.11 Å, and its 2 bonds to Sr, of 2.63 Å, lengthen by between 0.19 and 0.35 Å. The O moves 0.31 Å relative to those neighbours.", "At a charge of 0 the defect can capture an electron from the conduction-band bottom, which frees 4.45 eV. The atoms then move, by 3.6 amu^½ Å in mass-weighted distance, and give 1.24 eV to phonons, so the emission peaks at 3.21 eV. Of that relaxation, 0.39 eV is the correction for the cell's size, mostly for the ions' polarisation beyond it. The motion and its forces are only those within the cell. By the forces that set off that motion, the phonons' mean energy is 62 meV, and so the Huang–Rhys factor is 20. That makes the band 0.66 eV wide at half its height in the cold, and 0.72 eV at 300 K. The two states' parabolas cross 2.1 eV up, which is the classical barrier to capture without light. Any error in HSE06's gap passes into these energies. Stiff modes rule the phonons' mean energy, so the Huang–Rhys factor is a lower bound. The electron is taken from its band's edge, though by this method it first traps itself in this crystal, by perhaps 0.50 eV, which would lower the zero-phonon line by as much. In our tests in GaN, this method's emission peaks were 0.15 to 0.9 eV too low.", "By this method a hole also traps itself in the perfect crystal, by 0.85 eV, so no more than the rest of its depth binds it to the defect.", "These numbers aren't settled, and are only for information. Counted from the valence-band top, the runs put the level (+1/0) at 0.33 eV.", "O₂ is taken as no richer than at 1000 K and 1 bar, and all else is at 0 K. With the Fermi level less than 2.35 eV below the conduction-band bottom its energy is below zero, so it would form until it had pushed the Fermi level back."]}, "run_times": {"this_property": ["Our DFT code, r²SCAN single point (27 atoms, 24 k-points): 25 s on 4 vCPUs (Intel Xeon).", "Our DFT code, HSE06 single point with band energies (27 atoms, 15 k-points, bands at 2 k-points): 97 s on 16 vCPUs (Intel Xeon).", "Our DFT code, r²SCAN single point with band energies (27 atoms, 50 k-points, bands at 4 k-points): 13 s on 16 vCPUs (Intel Xeon).", "Our DFT code, r²SCAN DFPT Γ-point phonons, permittivity and Born charges with their ground state (27 atoms, 24 k-points, further k-points of its own for the field's response): 82 s on 16 vCPUs (Intel Xeon).", "pydefect, finite-size charge corrections, 21 runs: 2 to 4 s each on 4 vCPUs, summing to 55 s.", "Its runs, timed or not, include those on the perfect crystal, and any on an element, but not those behind its hull of competing phases."]}}